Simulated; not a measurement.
{"formula": "Ba3InS4Cl", "space_group": "I4/mcm", "property": "an insulator's quasiparticle gap, as photoemission measures it", "method": {"name": "G₀W₀, starting from the crystal as relaxed in r²SCAN+rVV10", "program": "dft", "settings": {"start": "PBE"}, "as_run": ["G₀W₀ from PBE, by the DFT code, on the structure that r²SCAN+rVV10 relaxed in the DFT code, with the screening's full dependence on frequency and without spin–orbit coupling or phonons."], "by_quantity": ["band gap, least direct gap: G₀W₀ from PBE"], "in_general": "One step of many-body perturbation theory corrects a starting functional's band edges for screened exchange and correlation. Excitons, phonons and spin–orbit coupling, which usually lower absorption edges, are left out. Started from r²SCAN it averaged 0.1 eV above 24 simple solids' measured gaps, and started from HSE06 0.3, scattering by 0.2. From r²SCAN, shallow filled d levels left gaps too narrow, by 1.4 eV in CuCl and 0.5 in ZnO, probably partly because our basis is incomplete. The DFT code calculates the quasiparticle levels. Our own scripts extrapolate them in plane waves and k-points, interpolate the corrections onto the crystal's denser bands, and for heavy atoms may estimate spin–orbit coupling from its effect in r²SCAN.", "caveats": ["One step of GW depends on its start. From PBE it usually leaves gaps too narrow, most with shallow filled d levels, or where it more than doubles PBE's gap."]}, "notes": ["G₀W₀ from PBE, by the DFT code, on the structure that r²SCAN+rVV10 relaxed in the DFT code, with the screening's full dependence on frequency and without spin–orbit coupling or phonons."], "values": {"band_gap_by_G₀W₀_from_PBE_in_eV": 4.28, "least_direct_gap_by_G₀W₀_from_PBE_in_eV": 4.42, "excess_of_the_least_direct_gap_over_the_band_gap_by_G₀W₀_from_PBE_in_eV": 0.14}, "structure": {"cell": {"a": 8.335, "c": 14.435}, "sites": [["Ba", "4a", 0, 0, 0.25], ["Ba", "8h", 0.1533, 0.6533, 0], ["In", "4b", 0, 0.5, 0.25], ["S", "16l", 0.1597, 0.6597, 0.3574], ["Cl", "4c", 0, 0, 0]], "relaxed_in": "r²SCAN+rVV10", "starting_structure": "a measured one from the Crystallography Open Database"}, "notes_on_the_results": {"notes": ["Band gap by G₀W₀: 4.28 eV, indirect, from Γ to the zone-boundary point k = (0, 0, 1). The least direct gap is 4.42 eV, at the zone-boundary point k = (0, 0, 1). Here k is in the reciprocal axes of the conventional cell.", "In PBE, G₀W₀'s two edge states lie 2.84 eV apart. With bare exact exchange in place of PBE's exchange and correlation they would lie 10.1 eV apart, so screening takes back 5.9 eV. The quasiparticles' weights Z are 0.76 at the top and 0.81 at the bottom.", "Convergence: 16 k-points, with the screening and the empty bands cut off at 100 eV, give an unconverged 4.14 eV. Extrapolating the mesh, from 9 and 16 points, changes that by −0.01 eV. Extrapolating the basis, by runs with harder PAW files and cutoffs of up to 260 eV on a coarser mesh, and by a remainder that is fitted to higher cutoffs in small cells, changes it by +0.14 eV. The numerical error is about ±0.06 eV, mostly from the basis.", "Spin–orbit coupling changes r²SCAN's gap by under 0.02 eV."], "on_the_method": {"caveats": ["The numerical error is about ±0.06 eV, mostly from the basis."], "uncertainty_of_the_calculation": {"band gap": "0.06 eV"}}}, "run_times": {"this_calculation": ["G₀W₀@PBE quasiparticle energies with their ground state, 3 runs (18 atoms): from 3.4 min (1 k-point, 2,495 bands, 165 eV screening cutoff) to 10 min (16 k-points, 1,213 bands, 100 eV screening cutoff) on 16 vCPUs (Intel Xeon), summing to 18 min.", "G₀W₀@PBE quasiparticle energies with their ground state, 2 runs (18 atoms, 1 k-point): 62 s (1,213 bands, 100 eV screening cutoff) and 4.8 min (1,307 bands, 105 eV screening cutoff) on 4 vCPUs (AMD EPYC).", "G₀W₀@PBE quasiparticle energies with their ground state (18 atoms, 1 k-point, 4,856 bands, 260 eV screening cutoff): 6.0 min on 60 vCPUs (AMD EPYC).", "r²SCAN+rVV10 single point with band energies (18 atoms, 16 k-points, bands at 4 k-points): 10 s on 4 vCPUs (AMD EPYC).", "r²SCAN single point, 2 runs (18 atoms): 8 s (16 k-points) and 17 s (75 k-points) on 4 vCPUs (AMD EPYC).", "r²SCAN single point with band energies (18 atoms, 16 k-points, bands at 38 k-points): 10 s on 16 vCPUs (AMD EPYC).", "r²SCAN single point with band energies, 2 runs (18 atoms, 16 k-points): 15 s (bands at 13 k-points) and 15 s (bands at 6 k-points) on 4 vCPUs (AMD EPYC).", "r²SCAN+SOC single point with band energies (18 atoms, 16 k-points, with a search for the band edges over many further k-points): 45 s on 16 vCPUs (AMD EPYC).", "Together these used 12 vCPU-hours."]}}